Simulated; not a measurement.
{"formula": "NiCuSn2", "space_group": "P-3m1", "property": "relaxed structure and formation energy", "method": {"name": "r²SCAN", "program": "dft", "known_error": "On alloys and other crystals with few anions or none in our tests, it missed measured formation enthalpies by 0.05 eV per atom and volumes by 1.5% on average. Its competing phases and elements may have used one too. Put on one zero, their energies agreed within 0.13 meV per atom in nine of ten, but about one magnetic run in fifty ended in another state."}, "notes": ["A learned potential took the relaxation's first steps, and DFT finished it. No distortion of lower symmetry was looked for, except any that an order of spins or orbitals brings, so the crystal may be unstable against one.", "The values with spin–orbit coupling rest on a further run, with no atom moved. All the others leave it out.", "The hull is built from a list of measured and predicted phases of these elements, in the same method. Most of those were relaxed by a learned potential and then loosely by DFT, which in a few left the potential's cell as it was.", "In our tests the cohesive energies of 22 transition metals missed by 0.4 eV per atom on average, and a compound carries its elements' errors in proportion.", "The states at the Fermi level are averaged over about 0.1 eV.", "The formation energy is relative to ferromagnetic fcc Ni, fcc Cu and grey Sn.", "Our list of phases has no other structure of this formula, so none was compared.", "r²SCAN puts grey tin, the reference for Sn, about 0.1 eV per atom too far below white tin, the metal (against the real difference in Mehl et al., arXiv:2010.07168). So a metal's formation energy can be about 0.1 eV too high for each Sn atom, as our fit to measured intermetallics also finds, with a wide scatter. That changes its energy above the hull only where elemental Sn is a competing phase."], "values": {"formation_energy_eV_per_atom": -0.109, "energy_above_hull_meV_per_atom": 11, "cohesive_energy_eV_per_atom": 3.88, "band_gap_eV": 0.0, "states_at_fermi_level_per_eV_per_atom": 0.37, "unenhanced_sommerfeld_coefficient_mJ_per_K2_per_mol_of_atoms": 0.88, "density_g_per_cm3": 8.43, "volume_Å3_per_atom": 17.71, "magnetic_order": "none", "formation_energy_with_spin_orbit_eV_per_atom": -0.106, "band_gap_with_spin_orbit_eV": 0.0, "states_at_fermi_level_with_spin_orbit_per_eV_per_atom": 0.38, "dimensions_of_bonding": 3, "is_polar": false, "nearest_neighbours_Å": {"Ni–Cu": 2.53, "Ni–Sn": 2.6}, "neighbours": {"Ni": "2 Cu at 2.53 Å and 6 Sn at 2.60 Å", "Cu": "2 Ni at 2.53 Å and 6 Sn at 2.69 Å", "Sn": "3 Ni at 2.60 Å, 3 Cu at 2.69 Å and 3 Sn at 3.31 Å"}, "lowest_mixture_of_other_formulas": [{"formula": "Ni4Cu3Sn6", "space_group": "Cm", "share_of_atoms": 0.812, "formation_energy_eV_per_atom": -0.147, "structure_is_from": "our own calculations"}, {"formula": "Sn", "share_of_atoms": 0.125}, {"formula": "Cu", "share_of_atoms": 0.062}], "energy_above_that_mixture_meV_per_atom": 11}, "structure": {"cell": {"a": 4.021, "c": 5.06}, "sites": [["Ni", "1a", 0, 0, 0], ["Cu", "1b", 0, 0, 0.5], ["Sn", "2d", "1/3", "2/3", 0.2332]], "relaxed_in": "r²SCAN", "before_relaxation": {"source": "a guess, made by putting other elements into another crystal's structure, and relaxing or resizing it with learned potentials", "space_group": "P-3m1", "cell": {"a": 4.041, "c": 5.015}, "sites": [["Ni", "1a", 0, 0, 0], ["Cu", "1b", 0, 0, 0.5], ["Sn", "2d", "1/3", "2/3", 0.2312]]}}, "notes_on_the_results": {"notes": ["The relaxed crystal is itself among the listed phases, one built by analogy with a form of NiAuSn₂.", "No lower state came from starting with parallel or opposed spins."]}, "run_times": {"relaxation_and_ground_state": ["The learned potential PET-OMat, first guess at the structure, which DFT may not use (4 atoms): 8 s on 4 vCPUs (Intel Xeon).", "r²SCAN single point, 8 runs: from 5 s (4 atoms, 576 k-points, light settings) to 12 s (8 atoms, 243 k-points, spin-polarised, light settings) on 4 vCPUs (AMD EPYC), summing to 59 s.", "r²SCAN single point, 2 runs (8 atoms, 288 k-points, spin-polarised, light settings): 11 to 14 s each on 16 vCPUs (AMD EPYC).", "r²SCAN relaxation (4 atoms, 486 k-points, 5 steps): 15 s on 4 vCPUs (AMD EPYC).", "r²SCAN relaxation (4 atoms, 3,757 k-points, 6 steps): 24 s on 16 vCPUs (AMD EPYC).", "r²SCAN single point with band energies (4 atoms, 800 k-points, bands at 359 k-points): 13 s on 4 vCPUs (AMD EPYC).", "r²SCAN single point with density of states (4 atoms, 2,304 k-points): 17 s on 4 vCPUs (AMD EPYC).", "r²SCAN+SOC single point with density of states (4 atoms, 2,304 k-points): 26 s on 16 vCPUs (AMD EPYC).", "Together these used 27 vCPU-minutes."]}}